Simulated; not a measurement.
{"material": "amorphous Ti₆₂N₂₆Zn₁₂", "family": "amorphous metals", "design": {"base": "Ti", "second": "Zn", "second_percent": 12, "third": "N", "third_percent": 26, "fourth": null, "fourth_percent": 0}, "nominal_atomic_percent": {"N": 26.0, "Ti": 62.0, "Zn": 12.0}, "method": "One cell of this glass, which learned potentials quenched from the melt and DFT then relaxed. One cell's values scatter about the glass's. Where there is nitrogen, springs keep its atoms from pairing while a cell is hot, so a real melt might lose that nitrogen as gas. So fast a quench leaves more disorder than a real glass has, and the composition may really crystallise or unmix. VASP then calculated the cells in r²SCAN at one k-point, without spin. A cell counts as relaxed if no force is over 0.15 eV/Å. For the moduli, our DFT code relaxed the atoms of this cell further, to a tolerance of 0.01 eV/Å, in r²SCAN at one k-point, at VASP's volume and with spin treated as in VASP. Atoms moved by up to 0.87 Å, so the moduli are of a slightly different structure from the other values'. Our DFT code then relaxed the atoms again under each of six strains, at ±1%. A cell gives no moduli if an atom then moves by over 0.15 Å. One k-point is coarse for a metal, so a finer mesh could move the moduli either way. The moduli are Voigt's averages, an upper bound. Neighbours are counted within the mean of their solid-angle shells (but within 0.4 Å of the sum of their covalent radii for a pair with N), and their means are over the atoms. The mean bond length averages each kind of bond's median. The formation energy is from the elements' crystals and molecules, whose runs had their own cutoff and k-meshes, with no correction.", "check_against_measurements": {"summary": "Against measurements on amorphous metals, this method's mean error, and its root-mean-square error in a change, were: density 3% high and 9% (31 cases); Young's modulus 9% low and 17% (58 cases, and 2 with no value). Over amorphous materials of all sorts, they were 1% high and 2% for 50 bond lengths, and 1% high and 13% for 53 coordination numbers. No formation energy or thermal conductivity was compared. Magnetisations were compared almost only for alloys rich in Fe, Co and Ni. The spins start parallel, so a dilute alloy can keep a moment here and really be no ferromagnet, as Co₄₅Y₅₅ did, with 0.12 T. Moduli for which DFT relaxed the atoms under strain, as here, weren't compared with measurements. In those that were, a learned potential proposed how the atoms shift, which relaxes them less fully, and so gives stiffer values. So this record's method is probably further below measured moduli, on average, than that comparison shows.", "properties": {"density": {"bar": "missed, with an error in a change of 9%, against a bar of 5.5% and 80% for predicting no change", "least_change_taken_as_resolved": "10%"}, "Young's modulus": {"bar": "unchecked", "least_change_taken_as_resolved": "22%"}}}, "atoms_in_the_cell": {"N": 26, "Ti": 62, "Zn": 12}, "density_g_per_cm3": 5.05, "youngs_modulus_gpa": 122.386, "mean_coordination": 10.72, "mean_bond_length_angstrom": 2.669, "formation_energy_ev_per_atom": -0.887, "bulk_modulus_gpa": 134.435, "shear_modulus_gpa": 45.386, "failures": [], "structure_from_the_learned_potential": {"cubic_cell_side_angstrom": 11.055, "positions_angstrom": {"N": [[3.329, 3.973, 8.795], [2.252, 9.317, 10.891], [7.254, 1.531, 5.525], [7.33, 7.5, 1.033], [9.472, 3.539, 3.108], [6.955, 6.591, 4.044], [9.428, 2.495, 6.99], [0.817, 9.759, 3.259], [10.149, 7.883, 1.825], [2.247, 2.447, 6.521], [5.603, 10.235, 5.062], [9.753, 7.34, 4.565], [3.669, 4.93, 5.727], [2.211, 8.462, 5.368], [1.716, 7.458, 2.099], [8.152, 3.233, 0.464], [6.015, 4.03, 4.802], [0.829, 1.013, 8.28], [1.146, 6.019, 4.401], [9.86, 8.808, 9.367], [6.828, 5.305, 10.089], [9.078, 0.266, 8.962], [3.548, 0.336, 9.669], [0.968, 1.013, 4.425], [2.385, 3.435, 3.586], [5.91, 9.258, 9.716]], "Ti": [[0.287, 1.656, 6.26], [3.114, 5.581, 7.492], [3.768, 2.342, 10.013], [1.618, 3.069, 8.294], [10.289, 0.048, 3.796], [5.577, 0.733, 6.307], [0.445, 2.679, 3.333], [7.536, 4.641, 3.477], [6.75, 9.538, 0.52], [7.13, 3.498, 6.411], [8.398, 6.359, 5.556], [2.09, 4.81, 10.382], [5.543, 0.106, 9.343], [2.738, 8.9, 3.332], [0.821, 8.266, 9.809], [3.509, 2.426, 2.062], [4.219, 4.323, 3.857], [9.146, 8.07, 0.126], [8.347, 2.07, 2.205], [6.016, 7.286, 10.403], [6.212, 3.664, 0.836], [8.375, 0.819, 7.149], [5.111, 4.78, 9.254], [7.877, 9.575, 8.974], [7.893, 1.267, 10.457], [4.54, 10.999, 3.514], [1.687, 4.259, 5.395], [1.262, 10.196, 5.287], [7.304, 5.939, 8.08], [10.777, 10.262, 8.021], [2.771, 0.553, 7.638], [3.769, 9.326, 9.441], [9.6, 7.364, 8.085], [9.013, 2.51, 4.857], [3.081, 7.652, 0.79], [8.095, 3.795, 9.557], [10.072, 3.814, 1.093], [1.796, 0.348, 2.626], [3.964, 9.491, 5.994], [7.462, 10.855, 4.362], [1.506, 0.121, 10.073], [8.441, 7.752, 2.939], [0.261, 7.837, 3.455], [5.914, 6.578, 2.293], [4.094, 3.223, 6.911], [0.261, 6.973, 5.983], [0.747, 9.267, 1.247], [9.975, 4.395, 7.108], [2.019, 8.401, 7.432], [5.637, 5.789, 5.655], [3.585, 10.738, 0.707], [5.982, 8.361, 4.495], [3.04, 6.732, 4.974], [2.848, 1.715, 4.787], [10.315, 5.222, 3.893], [1.837, 5.302, 2.622], [10.226, 1.935, 8.949], [8.051, 5.655, 0.56], [6.047, 2.271, 3.972], [9.419, 9.144, 5.635], [9.898, 10.453, 10.583], [0.176, 6.483, 0.922]], "Zn": [[6.148, 2.413, 8.551], [4.944, 8.913, 2.108], [5.884, 0.983, 1.367], [3.369, 6.867, 9.547], [10.68, 1.1, 1.168], [7.192, 8.375, 6.81], [8.657, 10.541, 1.85], [1.427, 2.538, 0.4], [10.235, 5.225, 9.845], [4.05, 5.083, 0.996], [4.914, 7.508, 7.601], [0.81, 5.918, 8.279]]}}, "structure_relaxed_by_dft": {"cubic_cell_side_angstrom": 11.062, "positions_angstrom": {"N": [[3.566, 4.01, 8.872], [2.077, 9.246, 10.792], [7.266, 1.531, 5.49], [7.443, 7.522, 1.089], [9.39, 3.467, 3.181], [6.879, 6.599, 4.031], [9.454, 2.418, 6.967], [0.827, 9.791, 3.26], [10.243, 7.907, 1.955], [2.321, 2.518, 6.573], [5.675, 10.242, 5.007], [9.73, 7.376, 4.717], [3.577, 5.028, 5.84], [2.341, 8.621, 5.206], [1.707, 7.425, 2.111], [8.065, 3.145, 0.419], [5.888, 4.004, 4.913], [0.82, 1.131, 8.308], [1.045, 6.028, 4.531], [9.91, 8.759, 9.376], [7.415, 5.738, 9.712], [9.011, 0.274, 8.991], [3.503, 0.223, 9.604], [0.998, 1.084, 4.417], [2.352, 3.459, 3.615], [6.56, 9.659, 10.077]], "Ti": [[0.345, 1.702, 6.31], [3.257, 5.769, 7.69], [3.885, 2.216, 10.048], [1.724, 3.152, 8.419], [10.334, 0.099, 3.905], [5.608, 0.757, 6.241], [0.434, 2.701, 3.294], [7.521, 4.621, 3.55], [6.938, 9.671, 0.905], [7.087, 3.48, 6.414], [8.21, 6.561, 5.67], [2.381, 5.072, 10.303], [5.317, 10.658, 8.939], [2.743, 8.844, 3.215], [0.703, 8.105, 9.772], [3.361, 2.443, 1.995], [4.129, 4.365, 3.876], [9.27, 8.136, 0.282], [8.342, 1.854, 2.229], [6.619, 7.566, 10.255], [6.227, 3.455, 1.149], [8.433, 0.682, 7.066], [5.347, 4.699, 9.695], [8.116, 9.467, 8.84], [7.691, 1.211, 10.401], [4.572, 10.981, 3.396], [1.681, 4.256, 5.473], [1.33, 10.329, 5.253], [6.728, 6.063, 7.886], [10.871, 10.277, 8.044], [2.751, 0.669, 7.629], [3.068, 9.28, 8.986], [9.268, 6.791, 8.827], [8.994, 2.434, 4.884], [2.893, 7.472, 0.607], [8.014, 3.82, 9.533], [9.806, 3.817, 1.245], [1.833, 0.342, 2.583], [3.884, 9.716, 5.906], [7.507, 10.86, 4.302], [1.475, 0.377, 10.131], [8.534, 7.558, 2.976], [0.275, 7.82, 3.606], [5.965, 6.556, 2.153], [4.201, 3.36, 6.918], [11.033, 6.727, 6.175], [0.704, 9.221, 1.272], [9.919, 4.35, 7.013], [1.723, 8.252, 7.123], [5.534, 5.845, 5.501], [3.533, 10.447, 0.53], [5.873, 8.354, 4.311], [2.884, 6.75, 5.085], [2.882, 1.738, 4.787], [10.223, 5.137, 4.049], [1.855, 5.386, 2.703], [10.138, 1.931, 8.897], [8.015, 5.579, 0.534], [5.995, 2.307, 3.971], [9.515, 9.257, 5.699], [9.928, 10.504, 10.58], [0.121, 6.356, 0.954]], "Zn": [[6.116, 2.167, 8.521], [4.843, 8.779, 1.93], [5.696, 0.962, 1.307], [4.266, 7.071, 9.58], [10.789, 1.203, 1.117], [6.891, 9.243, 6.603], [9.062, 10.343, 1.928], [1.257, 2.959, 0.3], [10.612, 4.492, 9.893], [4.086, 4.938, 1.129], [4.874, 7.882, 7.331], [0.768, 5.759, 8.314]]}}, "run_times": ["tight r²SCAN relaxation in our DFT code, 6 runs (100 atoms): 33 to 120 s each on 16 vCPUs (AMD EPYC, Intel Xeon).", "r²SCAN relaxations in our DFT code at a strain of each sign, 27 runs (100 atoms): 54 to 164 s each on 16 vCPUs (AMD EPYC, Intel Xeon)."]}